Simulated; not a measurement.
{"molecule": "NbO(OH)", "what": "The cross section and rate for the ionisation of hydroxooxoniobium by electrons, with its polarisability, in the gas", "formula": "HNbO2", "ligands": {"OH": "hydroxo"}, "about": "Each species is calculated as one molecule in vacuum, in its lowest form found. Molecules are chosen to fill series, and some have never been made.", "series": ["The ions of MO(OH), in the gas", "The ions of Nb(O)X, in the gas", "The ions of NbOₙ(OH), in the gas", "The ions of NbO(OH)ₙ, in the gas"], "method": {"structure": "The lowest form found of the neutral, a triplet, from starts that the learned potential OrbMol-v2 proposed. It was relaxed in ωB97X-D3(BJ), in PySCF.", "cross_section": "The binary-encounter-Bethe (BEB) model of Kim and Rudd (Phys. Rev. A 50, 3954), a formula with no fitted constant, on the binding and kinetic energies of Hartree–Fock orbitals from PySCF 2.15.1. Those are in def2-TZVP. The level with the largest share (95%) of the orbital that ωB97X-D3(BJ)'s ion lacks is moved to ωB97M-V's vertical ionisation energy, as is any that lies above that, and the others keep Hartree–Fock's energies, which are often too deep. The rates depend strongly on those levels, so they're rougher than the peak. It's the total over all the ions that a collision gives, but leaves out excitation followed by autoionisation. Orbitals of like energies are listed together. Atoms beyond Ne have that basis uncontracted, and SBKJC core potentials, after Huo and Kim (Chem. Phys. Lett. 319, 576). Ionisation from those cores is left out.", "on_G₀W₀'s_levels": "The same sum, on ωB97X-D3(BJ)'s orbitals in that basis, with their binding energies from PySCF's G₀W₀ (density-fitted, by analytic continuation), and with no level moved. Each estimates a band of the photoelectron spectrum, without spin–orbit coupling, though beyond about 20 eV a real band often breaks up into satellites. Levels that DFT puts deeper than 40 eV only keep DFT's energies, and are marked so. A level's make-up is Löwdin's, in the free atoms' orbitals. Each spin has levels of its own, which only roughly stand for the ion's multiplets.", "dipole_and_polarisability": "ωB97M-V without its VV10 term, in PySCF, with all electrons in x2c-TZVPPall and diffuse functions. The polarisability is the electronic part alone, from the dipole in small static fields."}, "checks_against_measurements": ["On 1 measured peak cross section of a transition metal's compound, BEB on Hartree–Fock's levels is off by 0.30 Å² (2.0%), but that is too few to judge. BEB on G₀W₀'s levels is off by 9.7%.", "The rates, and the cross sections away from the peak, aren't checked.", "On 23 measured first photoelectron bands of transition metals' compounds (mostly closed shells), G₀W₀ is off by a mean of 0.25 eV (2.6%) and at most 0.7 eV, which passes the limit of 5% that was set beforehand. Their deeper levels aren't checked.", "On 16 measured polarisabilities (of hydrides, halides, three metallocenes and OsO4), ωB97M-V is off by a mean of 0.31 Å³ (3.6%), which passes the limit of 6% that was set beforehand, as do its trends. It had no case like this one, so this counts as unchecked."], "vertical_ionisation_energy_eV": {"ωB97M-V": 7.43, "PBE0-D3(BJ)": 7.52, "r²SCAN-D4": 7.47, "B2GP-PLYP-D3(BJ)": 7.32, "CCSD(T)": 7.37}, "Hartree–Fock_orbitals_[binding_eV,kinetic_eV,electrons]": [[8.1, 23.5, 1], [9.8, 48.8, 1, "moved to the ionisation energy"], [12.7, 52.6, 1], [13.0, 49.7, 1], [13.4, 60.6, 4], [14.2, 54.6, 2], [14.5, 58.6, 2], [18.6, 53.7, 2], [31.5, 81.2, 1], [32.3, 83.0, 1], [35.2, 74.5, 2], [45.3, 46.3, 2], [48.1, 45.3, 3], [48.9, 45.0, 1], [75.4, 31.0, 1], [77.4, 30.7, 1], [559.0, 794.5, 4]], "BEB_cross_section_Å²": {"8 eV": 0.0551, "10 eV": 0.522, "12 eV": 0.956, "15 eV": 1.78, "20 eV": 3.46, "30 eV": 5.68, "50 eV": 7.49, "70 eV": 8.02, "100 eV": 7.98, "200 eV": 6.61, "500 eV": 4.04, "1000 eV": 2.49}, "its_peak": {"eV": 82, "Å²": 8.07}, "BEB_rate_coefficient_for_Maxwellian_electrons_m³_per_s": {"kT = 2 eV": {"value": 5.4e-16, "with_the_methods'_highest_and_lowest_ionisation_energies": [5.3e-16, 5.7e-16]}, "kT = 3 eV": {"value": 3e-15, "with_the_methods'_highest_and_lowest_ionisation_energies": [2.9e-15, 3e-15]}, "kT = 5 eV": {"value": 1.4e-14, "with_the_methods'_highest_and_lowest_ionisation_energies": [1.4e-14, 1.5e-14]}, "kT = 10 eV": {"value": 6.2e-14, "with_the_methods'_highest_and_lowest_ionisation_energies": [6.1e-14, 6.2e-14]}}, "on_G₀W₀'s_levels": {"G₀W₀_levels_[binding_eV,kinetic_eV,electrons,make-up]": [[7.5, 26.4, 1, "45% Nb 5s, 42% Nb 4d"], [7.7, 46.7, 1, "78% Nb 4d"], [11.7, 65.7, 2, "86% O 2p"], [11.9, 56.2, 4, "81% O 2p"], [12.5, 54.8, 2, "78% O 2p, 22% Nb 4d"], [12.8, 59.4, 2, "74% O 2p"], [16.9, 55.5, 2, "70% O 2p"], [26.7, 84.1, 2, "80% O 2s"], [30.2, 75.3, 2, "74% O 2s"], [40.9, 45.8, 2, "98% Nb 4p", "DFT's"], [42.3, 45.1, 3, "95% Nb 4p", "DFT's"], [43.0, 44.9, 1, "90% Nb 4p", "DFT's"], [67.0, 31.0, 2, "97% Nb 4s", "DFT's"], [522.7, 793.9, 4, "100% O 1s", "DFT's"]], "BEB_cross_section_Å²": {"8 eV": 0.101, "10 eV": 0.599, "12 eV": 1.07, "15 eV": 2.39, "20 eV": 4.35, "30 eV": 6.78, "50 eV": 8.78, "70 eV": 9.31, "100 eV": 9.19, "200 eV": 7.54, "500 eV": 4.57, "1000 eV": 2.81}, "its_peak": {"eV": 78, "Å²": 9.35}, "BEB_rate_coefficient_for_Maxwellian_electrons_m³_per_s": {"kT = 2 eV": 6.7e-16, "kT = 3 eV": 3.7e-15, "kT = 5 eV": 1.8e-14, "kT = 10 eV": 7.5e-14}, "agreement": "Its first level, at 7.50 eV, is 1% above ωB97M-V's vertical ionisation energy. Its peak is 16% above that on Hartree–Fock's levels, and its rate at kT = 3 eV is 25% above theirs."}, "in_ωB97M-V": {"dipole_moment_D": 2.73, "mean_polarisability_Å³": 10.2}, "atoms_in_ωB97X-D3(BJ)_Å": "Nb 0.000 0.000 0.000; O -1.578 -0.314 -0.521; O 1.222 -1.450 0.258; H 1.208 -2.402 0.171", "run_times": ["ωB97X-D3(BJ) relaxations of a neutral species, with its vibrations, and its single points in four functionals and with spin–orbit coupling, and its ions at that structure, its Hartree–Fock orbitals and its dipole in small fields, in PySCF (4 atoms): 608 s on 4 vCPUs (AMD EPYC).", "ωB97X-D3(BJ) single points of a neutral and its cation, with the neutral's Hartree–Fock orbitals and G0W0 levels, in PySCF (4 atoms): 33 s on 4 vCPUs (AMD EPYC)."]}